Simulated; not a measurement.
{"material": "amorphous SiO₂/largely crystalline HfO₂ with an oxide layer of 75% Ta and 25% Pr", "family": "dipole layers between amorphous silica and largely crystalline hafnia", "design": {"dopant": "Pr", "codopant": "Ta", "share": 75}, "added_cations_1e14_per_cm2": {"Pr": 1.81, "Ta": 5.44}, "method": "Learned potentials made this structure. NEP89 quenched the two films, and PET-MAD relaxed them, and then, with every mass set to 25 u, melted the middle of the stack at 5000 K, held it at 3200 K for 4.5 ps, cooled it to 1400 K in 9 ps and then to 100 K, and relaxed it. r²SCAN in our DFT code at 500 eV (PAW, Γ point, dipole correction) then relaxed it for up to 12 steps, towards 0.12 eV/Å. Atoms tagged 0 stayed where the potentials put them, and those tagged 2 moved as one body. The undoped stacks' and crystalline oxides' values were calculated beforehand in our DFT code, with the same PAW files. A threshold shift is the vacuum step of a blank, which is the same stack with a layer of HfO₂, less this stack's. The learned potential is poor for open 4f shells, so it melted La in place of Pr, and only the DFT relaxation tells the two apart. There Pr is trivalent, with its 4f electrons held in the core, so their levels are left out of the gap.", "check_against_measurements": "This method missed its check: for six elements, differences between mean shifts were 0.32 V off, where 0.25 was allowed and predicting no change gives 0.44. That supports a large change's direction, and not its size. The other quantities are unchecked. No measured shift was compared for Pr.", "limits": "There is no silicon channel, gate metal or fixed charge, and the layer was put at the interface by hand. The potentials have no explicit long-range electrostatics. PET-MAD's energies favour large dipoles more than r²SCAN's do, so it probably exaggerates differences between layers. The slab's free faces can set its gap. The melt's height is fixed by an assumed volume for each oxide, which the added thickness mostly repeats.", "note": "This is one small glass. Its step scatters from glass to glass by 0.6 to 1.2 V, depending on the layer, so only the mean of many is a prediction. A state's shares are as our DFT code divides it among the atoms, and another division would give other shares.", "caution": "Some of these results are doubtful; see the notes after them.", "zero_of_the_shifts": "The blank only adds HfO₂ to HfO₂, which should shift nothing, yet its vacuum step lies 0.26 ± 0.05 V from that of the stack with no layer, for an unknown cause. So the zero of these shifts is unsure by about that much, and those from the blank were mostly more negative than the measured ones. This layer's mean shift is negative from the blank and positive from the stack with no layer, so the calculation doesn't show which way it moves a threshold.", "threshold_shift_of_all_cells_V": {"mean": -0.26, "standard_error": 0.074, "cells": 127, "mean_from_the_stack_with_no_layer": 0.009}, "r2SCAN": {"vacuum_step_hafnia_less_silica_eV": -0.67, "slab_gap_eV": 3.455, "highest_filled_state_shares": {"O": 0.95, "Si": 0.0, "Hf": 0.05, "Ta": 0.0, "Pr": 0.0}, "lowest_empty_state_shares": {"O": 0.35, "Si": 0.0, "Hf": 0.08, "Ta": 0.56, "Pr": 0.0}, "threshold_shift_V": 0.216, "largest_force_left_eV_per_angstrom": 0.1, "dopants": {"Pr": {"effective_coordination_number": 5.06, "oxygen_bond_angstrom": 2.39, "share_of_its_oxygens_on_Si": 0.42, "share_of_its_oxygens_on_Hf": 0.58}, "Ta": {"effective_coordination_number": 5.18, "oxygen_bond_angstrom": 1.961, "share_of_its_oxygens_on_Si": 0.11, "share_of_its_oxygens_on_Hf": 0.74}}, "Si_O_Si_bridges": 45, "oxygens_on_one_Si": 6, "O_O_bonds": 0}, "structure_from_the_learned_potentials": {"cell_angstrom": [10.5, 10.5, 30.0], "elements": "O O Si Si Si O O O Si O O Si O O Si O Si O Si Si O O O O O Si O Si O O O O Si O Si Si O O Si O O O O Si O O O O O O Si O O Si O O O O O O Si O Si O Si Si O O O Si Si O O O O O O O Hf O O Hf O Hf O Hf Hf O Hf O Hf Hf O O Hf O O O Hf O O O O O O Hf O O Hf O O Hf O O Hf O Hf O Hf O Hf Hf Hf O Hf O Hf O O O Hf O O O O O O O O O Hf O O Hf O O O Ta O O O O O O O O O O O Ta O Pr Ta O Ta Ta O O Ta Pr", "tags": "11100011100110011011101000011110000000100010011110101111001111101011100022111121112122111221121122212221122111211111211112212211121212112211111211111111111111111111111111", "positions_angstrom": [[5.342, 9.041, 10.711], [9.509, 0.89, 10.578], [0.608, 6.408, 11.063], [5.177, 0.056, 6.961], [10.236, 8.836, 7.347], [8.065, 0.122, 8.66], [2.28, 3.218, 13.347], [1.998, 9.718, 10.276], [5.852, 2.614, 11.696], [1.141, 4.42, 7.741], [4.697, 5.555, 5.781], [0.934, 3.936, 12.845], [8.685, 7.511, 14.578], [2.021, 5.082, 5.376], [1.091, 3.98, 6.175], [1.008, 7.812, 11.734], [3.815, 8.232, 13.665], [6.965, 6.523, 6.924], [9.088, 10.069, 9.764], [4.79, 4.844, 9.583], [1.083, 6.355, 9.51], [5.476, 10.496, 8.524], [7.993, 6.901, 9.267], [4.266, 1.364, 6.562], [8.49, 2.088, 6.932], [3.159, 6.142, 5.906], [2.283, 10.496, 5.591], [5.277, 0.092, 10.13], [1.212, 5.051, 11.692], [1.454, 1.784, 10.5], [7.154, 3.292, 12.317], [9.384, 10.019, 6.551], [2.674, 8.983, 6.105], [4.204, 9.258, 6.682], [2.622, 1.268, 6.575], [8.585, 3.684, 6.588], [8.774, 4.814, 7.768], [2.877, 6.382, 7.494], [2.372, 0.713, 9.718], [6.706, 0.15, 6.355], [2.934, 7.616, 5.223], [1.292, 8.655, 6.936], [0.649, 0.026, 12.345], [8.154, 0.487, 7.082], [1.854, 2.555, 5.996], [8.514, 8.975, 10.819], [3.183, 4.665, 9.405], [4.991, 9.11, 14.242], [5.259, 3.677, 10.585], [9.471, 7.399, 7.154], [3.718, 2.92, 14.041], [7.084, 4.106, 5.997], [6.949, 7.086, 11.689], [0.245, 1.366, 11.498], [6.194, 1.146, 10.98], [4.406, 7.229, 12.502], [10.009, 3.853, 5.742], [5.543, 4.683, 8.144], [2.794, 9.238, 12.887], [9.457, 6.4, 11.316], [8.259, 7.385, 10.767], [5.03, 6.374, 10.118], [1.613, 9.311, 11.815], [2.164, 1.002, 8.134], [5.387, 7.484, 11.246], [2.068, 5.464, 8.557], [10.441, 2.724, 12.326], [3.867, 0.88, 10.248], [4.726, 2.374, 12.89], [8.352, 6.4, 7.787], [6.032, 5.204, 6.671], [10.206, 9.215, 8.928], [9.418, 3.308, 23.133], [1.913, 10.168, 22.514], [7.65, 4.607, 21.073], [1.591, 3.338, 16.209], [9.739, 10.224, 15.773], [6.958, 0.941, 17.586], [3.355, 8.569, 22.962], [3.036, 7.48, 14.9], [7.466, 6.831, 22.317], [8.913, 8.286, 19.564], [9.997, 8.652, 24.777], [5.997, 3.788, 21.902], [1.943, 1.574, 24.439], [3.124, 1.532, 22.776], [5.604, 1.865, 19.008], [5.042, 5.705, 22.007], [8.207, 1.522, 15.976], [4.172, 3.35, 22.929], [8.73, 1.389, 22.928], [0.639, 10.485, 20.873], [9.783, 6.467, 19.431], [6.854, 4.724, 23.673], [6.118, 10.418, 21.766], [3.869, 8.485, 17.558], [9.809, 7.002, 22.892], [7.256, 7.715, 24.704], [5.98, 6.588, 23.752], [1.657, 10.122, 19.144], [9.924, 10.143, 22.637], [1.548, 3.524, 22.639], [2.024, 8.62, 24.593], [6.763, 2.003, 22.474], [3.631, 1.833, 15.311], [0.67, 6.895, 24.352], [1.767, 6.784, 22.654], [9.792, 3.518, 19.359], [6.025, 7.226, 20.852], [2.546, 4.921, 20.775], [1.936, 4.999, 24.662], [5.554, 7.219, 17.874], [4.807, 6.14, 19.565], [1.627, 0.75, 16.883], [8.686, 1.78, 19.224], [7.649, 8.941, 21.099], [8.763, 5.212, 22.894], [6.599, 8.32, 16.572], [0.91, 3.39, 20.61], [4.4, 3.405, 17.628], [1.017, 6.597, 20.552], [3.067, 5.145, 22.953], [0.555, 3.357, 24.333], [2.147, 6.269, 18.75], [8.426, 8.512, 23.299], [9.939, 1.392, 24.621], [3.621, 9.606, 19.345], [10.49, 5.063, 21.395], [9.797, 1.64, 21.082], [7.423, 10.305, 23.297], [8.249, 4.995, 18.885], [9.96, 5.182, 24.674], [1.937, 1.633, 21.057], [5.44, 8.36, 22.515], [9.649, 10.307, 19.253], [3.127, 8.392, 20.938], [3.985, 6.735, 24.014], [4.351, 10.493, 23.2], [7.267, 3.162, 18.789], [5.486, 8.68, 19.509], [10.402, 4.318, 15.916], [7.045, 0.95, 20.214], [4.005, 5.883, 17.115], [0.731, 10.242, 24.227], [1.071, 5.983, 16.194], [9.051, 3.052, 15.049], [7.321, 6.935, 19.25], [2.734, 2.231, 17.1], [9.642, 1.55, 17.452], [6.585, 5.444, 14.863], [9.058, 4.991, 17.116], [0.169, 8.445, 20.683], [7.402, 10.395, 15.008], [4.548, 0.592, 20.527], [6.474, 2.744, 15.761], [6.45, 5.355, 17.553], [0.086, 4.793, 13.923], [1.212, 8.578, 17.017], [9.121, 8.591, 17.545], [5.674, 4.387, 16.039], [4.182, 4.262, 14.8], [5.204, 10.411, 15.957], [8.285, 8.786, 15.738], [4.871, 3.493, 20.143], [0.192, 10.123, 17.468], [3.577, 4.801, 18.984], [4.079, 0.834, 17.997], [2.182, 3.27, 18.821], [2.386, 7.112, 16.671], [8.148, 4.966, 13.374]]}, "structure_after_r2SCAN": {"cell_angstrom": [10.5, 10.5, 30.0], "elements": "O O Si Si Si O O O Si O O Si O O Si O Si O Si Si O O O O O Si O Si O O O O Si O Si Si O O Si O O O O Si O O O O O O Si O O Si O O O O O O Si O Si O Si Si O O O Si Si O O O O O O O Hf O O Hf O Hf O Hf Hf O Hf O Hf Hf O O Hf O O O Hf O O O O O O Hf O O Hf O O Hf O O Hf O Hf O Hf O Hf Hf Hf O Hf O Hf O O O Hf O O O O O O O O O Hf O O Hf O O O Ta O O O O O O O O O O O Ta O Pr Ta O Ta Ta O O Ta Pr", "tags": "11100011100110011011101000011110000000100010011110101111001111101011100022111121112122111221121122212221122111211111211112212211121212112211111211111111111111111111111111", "positions_angstrom": [[5.419, 9.051, 10.686], [9.544, 0.917, 10.554], [0.659, 6.423, 11.028], [5.177, 0.056, 6.961], [10.236, 8.836, 7.347], [8.065, 0.122, 8.66], [2.441, 3.262, 13.268], [2.004, 9.713, 10.247], [5.976, 2.646, 11.621], [1.141, 4.42, 7.741], [4.697, 5.555, 5.781], [1.086, 3.955, 12.763], [8.922, 7.641, 14.427], [2.021, 5.082, 5.376], [1.091, 3.98, 6.175], [1.068, 7.804, 11.736], [3.969, 8.388, 13.582], [6.965, 6.523, 6.924], [9.102, 10.085, 9.764], [4.802, 4.864, 9.579], [1.088, 6.402, 9.465], [5.476, 10.496, 8.524], [8.02, 6.91, 9.268], [4.266, 1.364, 6.562], [8.49, 2.088, 6.932], [3.159, 6.142, 5.906], [2.283, 10.496, 5.591], [5.316, 0.102, 10.127], [1.286, 5.035, 11.564], [1.498, 1.783, 10.494], [7.313, 3.312, 12.167], [9.384, 10.019, 6.551], [2.674, 8.983, 6.105], [4.204, 9.258, 6.682], [2.622, 1.268, 6.575], [8.585, 3.684, 6.588], [8.774, 4.814, 7.768], [2.877, 6.382, 7.494], [2.406, 0.706, 9.712], [6.706, 0.15, 6.355], [2.934, 7.616, 5.223], [1.292, 8.655, 6.936], [0.66, 0.021, 12.32], [8.154, 0.487, 7.082], [1.854, 2.555, 5.996], [8.556, 8.986, 10.83], [3.192, 4.686, 9.412], [5.151, 9.338, 14.002], [5.297, 3.696, 10.558], [9.471, 7.399, 7.154], [3.891, 2.998, 13.97], [7.084, 4.106, 5.997], [6.998, 7.079, 11.671], [0.284, 1.375, 11.483], [6.263, 1.17, 10.912], [4.465, 7.283, 12.474], [10.009, 3.853, 5.742], [5.543, 4.683, 8.144], [2.845, 9.299, 12.836], [9.509, 6.403, 11.303], [8.304, 7.396, 10.764], [5.06, 6.393, 10.098], [1.643, 9.318, 11.794], [2.164, 1.002, 8.134], [5.449, 7.498, 11.22], [2.068, 5.464, 8.557], [10.548, 2.744, 12.328], [3.894, 0.862, 10.263], [4.896, 2.42, 12.846], [8.352, 6.4, 7.787], [6.032, 5.204, 6.671], [10.206, 9.215, 8.928], [9.773, 3.423, 22.999], [2.268, 10.283, 22.38], [7.988, 4.717, 20.931], [1.792, 3.39, 16.16], [10.018, 10.333, 15.626], [7.181, 1.051, 17.416], [3.71, 8.684, 22.828], [3.31, 7.666, 14.895], [7.816, 6.95, 22.18], [9.24, 8.406, 19.43], [10.352, 8.767, 24.643], [6.352, 3.904, 21.792], [2.298, 1.688, 24.305], [3.479, 1.647, 22.642], [5.919, 1.977, 18.872], [5.393, 5.82, 21.879], [8.422, 1.658, 15.858], [4.527, 3.465, 22.795], [9.085, 1.504, 22.794], [0.988, 10.602, 20.743], [10.087, 6.588, 19.338], [7.209, 4.839, 23.539], [6.47, 10.538, 21.636], [4.162, 8.595, 17.463], [10.164, 7.117, 22.758], [7.611, 7.83, 24.57], [6.335, 6.703, 23.618], [2.012, 10.238, 19.051], [10.278, 10.258, 22.504], [1.903, 3.639, 22.505], [2.379, 8.735, 24.459], [7.121, 2.114, 22.327], [3.856, 1.914, 15.234], [1.025, 7.01, 24.218], [2.122, 6.899, 22.52], [10.121, 3.649, 19.221], [6.361, 7.344, 20.723], [2.882, 5.044, 20.644], [2.291, 5.114, 24.528], [5.869, 7.348, 17.743], [5.124, 6.275, 19.438], [1.907, 0.834, 16.788], [9.023, 1.917, 19.107], [8.002, 9.06, 20.964], [9.118, 5.327, 22.76], [6.831, 8.472, 16.401], [1.232, 3.501, 20.494], [4.678, 3.516, 17.519], [1.329, 6.717, 20.44], [3.422, 5.26, 22.819], [0.91, 3.472, 24.199], [2.454, 6.38, 18.621], [8.781, 8.626, 23.165], [10.294, 1.506, 24.487], [3.957, 9.73, 19.227], [10.829, 5.173, 21.285], [10.143, 1.768, 20.943], [7.778, 10.42, 23.163], [8.547, 5.12, 18.756], [10.314, 5.297, 24.54], [2.271, 1.757, 20.943], [5.795, 8.475, 22.381], [9.99, 10.434, 19.108], [3.484, 8.498, 20.814], [4.34, 6.85, 23.88], [4.706, 10.607, 23.066], [7.598, 3.269, 18.628], [5.832, 8.811, 19.381], [10.667, 4.445, 15.814], [7.376, 1.065, 20.057], [4.308, 5.978, 17.003], [1.086, 10.356, 24.093], [1.391, 6.064, 16.031], [9.224, 3.241, 14.959], [7.636, 7.059, 19.102], [3.002, 2.333, 17.027], [9.882, 1.686, 17.294], [6.76, 5.576, 14.696], [9.38, 5.205, 17.008], [0.506, 8.568, 20.548], [7.65, 10.543, 14.869], [4.874, 0.73, 20.42], [6.68, 2.887, 15.634], [6.737, 5.473, 17.407], [0.287, 4.883, 13.821], [1.449, 8.653, 16.98], [9.345, 8.725, 17.407], [5.882, 4.536, 15.901], [4.348, 4.355, 14.705], [5.456, 10.514, 15.831], [8.54, 8.918, 15.585], [5.224, 3.632, 20.01], [0.456, 10.234, 17.312], [3.925, 4.914, 18.884], [4.382, 0.943, 17.881], [2.502, 3.363, 18.726], [2.651, 7.203, 16.629], [8.353, 4.924, 13.287]]}, "notes_on_the_results": {"known_limit": "Where our DFT code holds a lanthanide's 4f shell in the core, it uses pslibrary's PAW files with an added f projector. That projector was set by agreement with VASP, so a repeat in VASP isn't wholly independent. "}, "run_times": ["melt and quench of 2 cells with the learned potential PET-MAD, 64 runs (170 atoms): 3,091 to 5,997 s each on 4 vCPUs (AMD EPYC, Intel Xeon).", "r²SCAN relaxation in our DFT code, 128 runs (170 atoms): 136 to 836 s each on 16 vCPUs (AMD EPYC, Intel Xeon).", "HSE06 single point in our DFT code, 4 runs (170 atoms): 491 to 578 s each on 16 vCPUs (AMD EPYC)."]}